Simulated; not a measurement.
{"formula": "Sr2YBiO6", "space_group": "P2_1/c", "property": "band gap", "method": {"name": "HSE06, without phonons or spin–orbit coupling, but for the values that name the coupling", "program": "dft", "known_error": "In our tests on 150 semiconductors to which it gave 1 to 4 eV, HSE06 missed the measured gap by 0.3 eV on average, and was up to about 1 eV too narrow in ionic ones."}, "notes": ["The change that spin–orbit coupling makes to the gap is from HSE06 made self-consistent with it.", "Coordinates of k are in the reciprocal axes of the conventional cell."], "caution": "The crystal's structure or ground state is in some doubt; see the notes after the results.", "structure": {"cell": {"a": 5.891, "b": 6.006, "c": 10.24, "beta": 124.98}, "sites": [["Sr", "4e", 0.2609, 0.0429, 0.75], ["Y", "2a", 0, 0, 0], ["Bi", "2d", 0.5, 0, 0.5], ["O", "4e", 0.1676, 0.0312, 0.2585], ["O", "4e", 0.2616, 0.7001, 0.047], ["O", "4e", 0.353, 0.2151, 0.0497]], "relaxed_in": "r²SCAN", "starting_structure": "a calculated one from the Alexandria database"}, "values": {"band_gap_eV": 3.82, "gap_type": "indirect", "valence_top_at": "zone-boundary point k = (0.5, 0, 0)", "conduction_bottom_at": "Γ", "least_direct_gap_eV": 4.03, "least_direct_gap_at": "zone-boundary point k = (0.5, 0.5, −0.5)", "band_gap_with_spin_orbit_eV": 3.85, "least_direct_gap_with_spin_orbit_eV": 4.07}, "ground_state": {"method": "r²SCAN", "program": "dft", "energy_above_hull_meV_per_atom": 0, "band_gap_eV": 2.8, "band_gap_with_spin_orbit_eV": 2.83, "magnetic_order": "none"}, "notes_on_the_results": {"notes": ["The remaining notes are on the crystal's structure and ground state.", "Learned potentials relaxed some other structures of this formula and put them higher, and DFT didn't calculate them, so one may still be lower."]}, "run_times": {"this_property": ["HSE06 single point with band energies, 2 runs (20 atoms): 21 s (18 k-points, bands at 2 k-points) and 41 s (36 k-points, bands at 9 k-points) on 16 vCPUs (AMD EPYC).", "HSE06+SOC single point with band energies (20 atoms, 18 k-points, bands at 2 k-points): 66 s on 32 vCPUs (AMD EPYC).", "Together these used 52 vCPU-minutes."]}}